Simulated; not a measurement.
{"series": "HBr splitting across the bonds of organosilicate glass (SiCOH) with one methyl group to each Si", "what_changes": "the bond", "about": "These values are gathered from the members' own records, and the series may have further members that aren't given here. A pair of members is compared in the methods that have both. The methods disagree on it if two put it in opposite orders, each by more than any stated margin, and it's otherwise too close to tell if one is within that margin. Signs are counted likewise. A percentage is null where the mean size is within the margin. Agreement between methods doesn't show that they're right.", "quantities": [{"quantity": "the lowest top over the free gas, in eV", "methods_and_checks": ["Plane-wave PAW DFT in VASP 6.6.1, at Γ, in periodic amorphous cells with no surface, which a learned potential quenched or annealed and DFT relaxed. The learned potential PET-MAD searched the bonds, and r²SCAN+rVV10 repeated a few. The other methods are single points at its structures. A molecule H–Y splits across a bond M–X, to give M–Y and X–H. It reacts, with no second one to help it, and energies have no zero-point term. A top is a path's highest saddle, and its barrier counts from the lowest minimum found before it, inside the film. A lowest value is among the few bonds that DFT repeated, and a typical one is a mean over about three near the potential's median. Energies over the free gas include the strain of making room in a cell of fixed volume, which a surface would spare, and which can outweigh the bonds' own energies in a dense film or for a large molecule. At a metal, Y usually ends among several cations, of which M is only one and needn't be the nearest, so a film's different bonds can give much the same products. In a silicate X may have no second Si, so that the reaction there cuts no bridge between two Si. These reactions missed our thin check against measurements: the lowest energies of reaction were about 1.1 eV (530%) too low, the measured ones lay between our lowest and typical ones, and one of three orders was wrong. In small molecules all four functionals put such tops about 0.2 eV (15%) under CCSD(T)'s, so their agreement doesn't bound the error. A typical value is also unsure by about 0.2 eV (11 to 27%), from the choice of bonds. In films with a metal, a harder search moved values by up to 0.4 eV (about half their size), and a large molecule's typical ones by far more."], "members": [{"member": "Si–CH₃", "r²SCAN+rVV10": 0.98, "r²SCAN": 1.28, "rev-vdW-DF2": 1.0, "PBE0-D3(BJ)": 1.04}, {"member": "Si–O", "r²SCAN+rVV10": 0.77, "r²SCAN": 1.04, "rev-vdW-DF2": 0.69, "PBE0-D3(BJ)": 0.72}], "agreement": {"margin": 0.1, "all methods": {"on_each_member's_sign": {"agree": 2, "disagree": 0}, "on_each_pair's_order": {"agree": 1, "disagree": 0}}, "r²SCAN against r²SCAN+rVV10": {"on_each_member's_sign": {"agree": 2, "disagree": 0}, "on_each_pair's_order": {"agree": 1, "disagree": 0}, "mean_difference": 0.285, "mean_absolute_difference_as_percent_of_the_mean_size": 32.6, "mean_absolute_difference_in_changes_between_members_as_percent_of_their_mean_size": 14.3}, "rev-vdW-DF2 against r²SCAN+rVV10": {"on_each_member's_sign": {"agree": 2, "disagree": 0}, "on_each_pair's_order": {"agree": 1, "disagree": 0}, "mean_difference": -0.03, "mean_absolute_difference_as_percent_of_the_mean_size": 5.7, "mean_absolute_difference_in_changes_between_members_as_percent_of_their_mean_size": 47.6}, "PBE0-D3(BJ) against r²SCAN+rVV10": {"on_each_member's_sign": {"agree": 2, "disagree": 0}, "on_each_pair's_order": {"agree": 1, "disagree": 0}, "mean_difference": 0.005, "mean_absolute_difference_as_percent_of_the_mean_size": 6.3, "mean_absolute_difference_in_changes_between_members_as_percent_of_their_mean_size": 52.4}}}, {"quantity": "the barrier at the bond with the lowest top, in eV", "methods_and_checks": ["Plane-wave PAW DFT in VASP 6.6.1, at Γ, in periodic amorphous cells with no surface, which a learned potential quenched or annealed and DFT relaxed. The learned potential PET-MAD searched the bonds, and r²SCAN+rVV10 repeated a few. The other methods are single points at its structures. A molecule H–Y splits across a bond M–X, to give M–Y and X–H. It reacts, with no second one to help it, and energies have no zero-point term. A top is a path's highest saddle, and its barrier counts from the lowest minimum found before it, inside the film. A lowest value is among the few bonds that DFT repeated, and a typical one is a mean over about three near the potential's median. Energies over the free gas include the strain of making room in a cell of fixed volume, which a surface would spare, and which can outweigh the bonds' own energies in a dense film or for a large molecule. At a metal, Y usually ends among several cations, of which M is only one and needn't be the nearest, so a film's different bonds can give much the same products. In a silicate X may have no second Si, so that the reaction there cuts no bridge between two Si. These reactions missed our thin check against measurements: the lowest energies of reaction were about 1.1 eV (530%) too low, the measured ones lay between our lowest and typical ones, and one of three orders was wrong. In small molecules all four functionals put such tops about 0.2 eV (15%) under CCSD(T)'s, so their agreement doesn't bound the error. A typical value is also unsure by about 0.2 eV (11 to 27%), from the choice of bonds. In films with a metal, a harder search moved values by up to 0.4 eV (about half their size), and a large molecule's typical ones by far more."], "members": [{"member": "Si–CH₃", "r²SCAN+rVV10": 1.31, "r²SCAN": 1.32, "rev-vdW-DF2": 1.31, "PBE0-D3(BJ)": 1.38}, {"member": "Si–O", "r²SCAN+rVV10": 1.26, "r²SCAN": 1.27, "rev-vdW-DF2": 1.19, "PBE0-D3(BJ)": 1.23}], "agreement": {"margin": 0.1, "all methods": {"on_each_member's_sign": {"agree": 2, "disagree": 0}, "on_each_pair's_order": {"agree": 0, "disagree": 0, "too_close_to_tell": 1}}, "r²SCAN against r²SCAN+rVV10": {"on_each_member's_sign": {"agree": 2, "disagree": 0}, "on_each_pair's_order": {"agree": 0, "disagree": 0, "too_close_to_tell": 1}, "mean_difference": 0.01, "mean_absolute_difference_as_percent_of_the_mean_size": 0.8, "mean_absolute_difference_in_changes_between_members_as_percent_of_their_mean_size": null}, "rev-vdW-DF2 against r²SCAN+rVV10": {"on_each_member's_sign": {"agree": 2, "disagree": 0}, "on_each_pair's_order": {"agree": 0, "disagree": 0, "too_close_to_tell": 1}, "mean_difference": -0.035, "mean_absolute_difference_as_percent_of_the_mean_size": 2.7, "mean_absolute_difference_in_changes_between_members_as_percent_of_their_mean_size": null}, "PBE0-D3(BJ) against r²SCAN+rVV10": {"on_each_member's_sign": {"agree": 2, "disagree": 0}, "on_each_pair's_order": {"agree": 0, "disagree": 0, "too_close_to_tell": 1}, "mean_difference": 0.02, "mean_absolute_difference_as_percent_of_the_mean_size": 3.9, "mean_absolute_difference_in_changes_between_members_as_percent_of_their_mean_size": null}}}, {"quantity": "the lowest energy of reaction, in eV", "methods_and_checks": ["Plane-wave PAW DFT in VASP 6.6.1, at Γ, in periodic amorphous cells with no surface, which a learned potential quenched or annealed and DFT relaxed. The learned potential PET-MAD searched the bonds, and r²SCAN+rVV10 repeated a few. The other methods are single points at its structures. A molecule H–Y splits across a bond M–X, to give M–Y and X–H. It reacts, with no second one to help it, and energies have no zero-point term. A top is a path's highest saddle, and its barrier counts from the lowest minimum found before it, inside the film. A lowest value is among the few bonds that DFT repeated, and a typical one is a mean over about three near the potential's median. Energies over the free gas include the strain of making room in a cell of fixed volume, which a surface would spare, and which can outweigh the bonds' own energies in a dense film or for a large molecule. At a metal, Y usually ends among several cations, of which M is only one and needn't be the nearest, so a film's different bonds can give much the same products. In a silicate X may have no second Si, so that the reaction there cuts no bridge between two Si. These reactions missed our thin check against measurements: the lowest energies of reaction were about 1.1 eV (530%) too low, the measured ones lay between our lowest and typical ones, and one of three orders was wrong. In small molecules all four functionals put such tops about 0.2 eV (15%) under CCSD(T)'s, so their agreement doesn't bound the error. A typical value is also unsure by about 0.2 eV (11 to 27%), from the choice of bonds. In films with a metal, a harder search moved values by up to 0.4 eV (about half their size), and a large molecule's typical ones by far more."], "members": [{"member": "Si–CH₃", "r²SCAN+rVV10": -1.2, "r²SCAN": -1.17, "rev-vdW-DF2": -1.15, "PBE0-D3(BJ)": -1.19}, {"member": "Si–O", "r²SCAN+rVV10": -0.27, "r²SCAN": -0.02, "rev-vdW-DF2": -0.26, "PBE0-D3(BJ)": -0.32}], "agreement": {"margin": 0.1, "all methods": {"on_each_member's_sign": {"agree": 1, "disagree": 0, "too_close_to_tell": 1}, "on_each_pair's_order": {"agree": 1, "disagree": 0}}, "r²SCAN against r²SCAN+rVV10": {"on_each_member's_sign": {"agree": 1, "disagree": 0, "too_close_to_tell": 1}, "on_each_pair's_order": {"agree": 1, "disagree": 0}, "mean_difference": 0.14, "mean_absolute_difference_as_percent_of_the_mean_size": 19.0, "mean_absolute_difference_in_changes_between_members_as_percent_of_their_mean_size": 23.7}, "rev-vdW-DF2 against r²SCAN+rVV10": {"on_each_member's_sign": {"agree": 2, "disagree": 0}, "on_each_pair's_order": {"agree": 1, "disagree": 0}, "mean_difference": 0.03, "mean_absolute_difference_as_percent_of_the_mean_size": 4.1, "mean_absolute_difference_in_changes_between_members_as_percent_of_their_mean_size": 4.3}, "PBE0-D3(BJ) against r²SCAN+rVV10": {"on_each_member's_sign": {"agree": 2, "disagree": 0}, "on_each_pair's_order": {"agree": 1, "disagree": 0}, "mean_difference": -0.02, "mean_absolute_difference_as_percent_of_the_mean_size": 4.1, "mean_absolute_difference_in_changes_between_members_as_percent_of_their_mean_size": 6.5}}}, {"quantity": "a typical top over the free gas, in eV", "methods_and_checks": ["Plane-wave PAW DFT in VASP 6.6.1, at Γ, in periodic amorphous cells with no surface, which a learned potential quenched or annealed and DFT relaxed. The learned potential PET-MAD searched the bonds, and r²SCAN+rVV10 repeated a few. The other methods are single points at its structures. A molecule H–Y splits across a bond M–X, to give M–Y and X–H. It reacts, with no second one to help it, and energies have no zero-point term. A top is a path's highest saddle, and its barrier counts from the lowest minimum found before it, inside the film. A lowest value is among the few bonds that DFT repeated, and a typical one is a mean over about three near the potential's median. Energies over the free gas include the strain of making room in a cell of fixed volume, which a surface would spare, and which can outweigh the bonds' own energies in a dense film or for a large molecule. At a metal, Y usually ends among several cations, of which M is only one and needn't be the nearest, so a film's different bonds can give much the same products. In a silicate X may have no second Si, so that the reaction there cuts no bridge between two Si. These reactions missed our thin check against measurements: the lowest energies of reaction were about 1.1 eV (530%) too low, the measured ones lay between our lowest and typical ones, and one of three orders was wrong. In small molecules all four functionals put such tops about 0.2 eV (15%) under CCSD(T)'s, so their agreement doesn't bound the error. A typical value is also unsure by about 0.2 eV (11 to 27%), from the choice of bonds. In films with a metal, a harder search moved values by up to 0.4 eV (about half their size), and a large molecule's typical ones by far more."], "members": [{"member": "Si–CH₃", "note": "It's over 3 bonds.", "r²SCAN+rVV10": 1.53, "r²SCAN": 1.8, "rev-vdW-DF2": 1.56, "PBE0-D3(BJ)": 1.58}, {"member": "Si–O", "note": "It's over 3 bonds.", "r²SCAN+rVV10": 1.19, "r²SCAN": 1.5, "rev-vdW-DF2": 1.15, "PBE0-D3(BJ)": 1.19}], "agreement": {"margin": 0.1, "all methods": {"on_each_member's_sign": {"agree": 2, "disagree": 0}, "on_each_pair's_order": {"agree": 1, "disagree": 0}}, "r²SCAN against r²SCAN+rVV10": {"on_each_member's_sign": {"agree": 2, "disagree": 0}, "on_each_pair's_order": {"agree": 1, "disagree": 0}, "mean_difference": 0.29, "mean_absolute_difference_as_percent_of_the_mean_size": 21.3, "mean_absolute_difference_in_changes_between_members_as_percent_of_their_mean_size": 11.8}, "rev-vdW-DF2 against r²SCAN+rVV10": {"on_each_member's_sign": {"agree": 2, "disagree": 0}, "on_each_pair's_order": {"agree": 1, "disagree": 0}, "mean_difference": -0.005, "mean_absolute_difference_as_percent_of_the_mean_size": 2.6, "mean_absolute_difference_in_changes_between_members_as_percent_of_their_mean_size": 20.6}, "PBE0-D3(BJ) against r²SCAN+rVV10": {"on_each_member's_sign": {"agree": 2, "disagree": 0}, "on_each_pair's_order": {"agree": 1, "disagree": 0}, "mean_difference": 0.025, "mean_absolute_difference_as_percent_of_the_mean_size": 1.8, "mean_absolute_difference_in_changes_between_members_as_percent_of_their_mean_size": 14.7}}}, {"quantity": "a typical barrier, in eV", "methods_and_checks": ["Plane-wave PAW DFT in VASP 6.6.1, at Γ, in periodic amorphous cells with no surface, which a learned potential quenched or annealed and DFT relaxed. The learned potential PET-MAD searched the bonds, and r²SCAN+rVV10 repeated a few. The other methods are single points at its structures. A molecule H–Y splits across a bond M–X, to give M–Y and X–H. It reacts, with no second one to help it, and energies have no zero-point term. A top is a path's highest saddle, and its barrier counts from the lowest minimum found before it, inside the film. A lowest value is among the few bonds that DFT repeated, and a typical one is a mean over about three near the potential's median. Energies over the free gas include the strain of making room in a cell of fixed volume, which a surface would spare, and which can outweigh the bonds' own energies in a dense film or for a large molecule. At a metal, Y usually ends among several cations, of which M is only one and needn't be the nearest, so a film's different bonds can give much the same products. In a silicate X may have no second Si, so that the reaction there cuts no bridge between two Si. These reactions missed our thin check against measurements: the lowest energies of reaction were about 1.1 eV (530%) too low, the measured ones lay between our lowest and typical ones, and one of three orders was wrong. In small molecules all four functionals put such tops about 0.2 eV (15%) under CCSD(T)'s, so their agreement doesn't bound the error. A typical value is also unsure by about 0.2 eV (11 to 27%), from the choice of bonds. In films with a metal, a harder search moved values by up to 0.4 eV (about half their size), and a large molecule's typical ones by far more."], "members": [{"member": "Si–CH₃", "note": "It's over 3 bonds.", "r²SCAN+rVV10": 1.77, "r²SCAN": 1.77, "rev-vdW-DF2": 1.78, "PBE0-D3(BJ)": 1.83}, {"member": "Si–O", "note": "It's over 3 bonds.", "r²SCAN+rVV10": 1.37, "r²SCAN": 1.38, "rev-vdW-DF2": 1.26, "PBE0-D3(BJ)": 1.36}], "agreement": {"margin": 0.1, "all methods": {"on_each_member's_sign": {"agree": 2, "disagree": 0}, "on_each_pair's_order": {"agree": 1, "disagree": 0}}, "r²SCAN against r²SCAN+rVV10": {"on_each_member's_sign": {"agree": 2, "disagree": 0}, "on_each_pair's_order": {"agree": 1, "disagree": 0}, "mean_difference": 0.005, "mean_absolute_difference_as_percent_of_the_mean_size": 0.3, "mean_absolute_difference_in_changes_between_members_as_percent_of_their_mean_size": 2.5}, "rev-vdW-DF2 against r²SCAN+rVV10": {"on_each_member's_sign": {"agree": 2, "disagree": 0}, "on_each_pair's_order": {"agree": 1, "disagree": 0}, "mean_difference": -0.05, "mean_absolute_difference_as_percent_of_the_mean_size": 3.8, "mean_absolute_difference_in_changes_between_members_as_percent_of_their_mean_size": 30.0}, "PBE0-D3(BJ) against r²SCAN+rVV10": {"on_each_member's_sign": {"agree": 2, "disagree": 0}, "on_each_pair's_order": {"agree": 1, "disagree": 0}, "mean_difference": 0.025, "mean_absolute_difference_as_percent_of_the_mean_size": 2.2, "mean_absolute_difference_in_changes_between_members_as_percent_of_their_mean_size": 17.5}}}, {"quantity": "a typical energy of reaction, in eV", "methods_and_checks": ["Plane-wave PAW DFT in VASP 6.6.1, at Γ, in periodic amorphous cells with no surface, which a learned potential quenched or annealed and DFT relaxed. The learned potential PET-MAD searched the bonds, and r²SCAN+rVV10 repeated a few. The other methods are single points at its structures. A molecule H–Y splits across a bond M–X, to give M–Y and X–H. It reacts, with no second one to help it, and energies have no zero-point term. A top is a path's highest saddle, and its barrier counts from the lowest minimum found before it, inside the film. A lowest value is among the few bonds that DFT repeated, and a typical one is a mean over about three near the potential's median. Energies over the free gas include the strain of making room in a cell of fixed volume, which a surface would spare, and which can outweigh the bonds' own energies in a dense film or for a large molecule. At a metal, Y usually ends among several cations, of which M is only one and needn't be the nearest, so a film's different bonds can give much the same products. In a silicate X may have no second Si, so that the reaction there cuts no bridge between two Si. These reactions missed our thin check against measurements: the lowest energies of reaction were about 1.1 eV (530%) too low, the measured ones lay between our lowest and typical ones, and one of three orders was wrong. In small molecules all four functionals put such tops about 0.2 eV (15%) under CCSD(T)'s, so their agreement doesn't bound the error. A typical value is also unsure by about 0.2 eV (11 to 27%), from the choice of bonds. In films with a metal, a harder search moved values by up to 0.4 eV (about half their size), and a large molecule's typical ones by far more."], "members": [{"member": "Si–CH₃", "note": "It's over 3 bonds.", "r²SCAN+rVV10": -1.02, "r²SCAN": -0.99, "rev-vdW-DF2": -0.96, "PBE0-D3(BJ)": -1.01}, {"member": "Si–O", "note": "It's over 3 bonds.", "r²SCAN+rVV10": 0.44, "r²SCAN": 0.73, "rev-vdW-DF2": 0.48, "PBE0-D3(BJ)": 0.42}], "agreement": {"margin": 0.1, "all methods": {"on_each_member's_sign": {"agree": 2, "disagree": 0}, "on_each_pair's_order": {"agree": 1, "disagree": 0}}, "r²SCAN against r²SCAN+rVV10": {"on_each_member's_sign": {"agree": 2, "disagree": 0}, "on_each_pair's_order": {"agree": 1, "disagree": 0}, "mean_difference": 0.16, "mean_absolute_difference_as_percent_of_the_mean_size": 21.9, "mean_absolute_difference_in_changes_between_members_as_percent_of_their_mean_size": 17.8}, "rev-vdW-DF2 against r²SCAN+rVV10": {"on_each_member's_sign": {"agree": 2, "disagree": 0}, "on_each_pair's_order": {"agree": 1, "disagree": 0}, "mean_difference": 0.05, "mean_absolute_difference_as_percent_of_the_mean_size": 6.8, "mean_absolute_difference_in_changes_between_members_as_percent_of_their_mean_size": 1.4}, "PBE0-D3(BJ) against r²SCAN+rVV10": {"on_each_member's_sign": {"agree": 2, "disagree": 0}, "on_each_pair's_order": {"agree": 1, "disagree": 0}, "mean_difference": -0.005, "mean_absolute_difference_as_percent_of_the_mean_size": 2.1, "mean_absolute_difference_in_changes_between_members_as_percent_of_their_mean_size": 2.1}}}]}